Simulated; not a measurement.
{"formula": "Ag2AuSnTe4", "space_group": "I-42m", "property": "Mössbauer parameters", "of": {"nucleus": "197Au"}, "method": {"name": "r²SCAN+rVV10", "program": "dft", "known_error": "Those of linear gold(I) were 11 to 38% too small, and those of square-planar gold(III) up to 1.9 mm/s off, most of all where the measured one is near zero."}, "notes": ["Spin–orbit coupling is left out, which can move the gradients at and beside Au, Sn and Te. In our tests it moved some heavy elements' by next to nothing, and Bi's in Bi₂Se₃ by over half."], "values": {"sites": {"Au": {"isomer_shift_mm_per_s": null, "quadrupole_splitting_mm_per_s": 0.26, "Vzz_1e21_V_per_m2": 2.44, "asymmetry": 0, "Vzz_axis": "along c"}}}, "structure": {"cell": {"a": 6.267, "c": 12.948}, "sites": [["Ag", "4d", 0, 0.5, 0.25], ["Au", "2a", 0, 0, 0], ["Sn", "2b", 0, 0, 0.5], ["Te", "8i", 0.2435, 0.2435, 0.1258]], "relaxed_in": "r²SCAN+rVV10", "starting_structure": "a calculated one from the Alexandria database"}, "ground_state": {"method": "r²SCAN+rVV10", "program": "dft", "energy_above_hull_meV_per_atom": 75, "magnetic_order": "none"}, "notes_on_the_results": {"notes": ["The parameters are for atoms at rest. Velocities are for the γ ray of 77.3 keV. The splitting has the sign of eQVzz, for the ground level's tabulated quadrupole moment Q of +547 mb (Stone, IAEA, INDC(NDS)-0833, 2021).", "At Au the isomer shift comes out as +0.01 mm/s.", "By Löwdin's projections in the DFT code, Au's d orbitals hold 9.74 electrons, and dxy + dx²−y² − (dxz + dyz)/2 − dz² is +0.03, with z along the axis of Vzz. These counts move charge from anions to cations, so they compare only between sites with like neighbours, and to about 0.03 electron. A positive imbalance makes Vzz more positive, but uneven p orbitals, which aren't counted, often outweigh it.", "The isomer shift is against a source in Pt, from the density at the nucleus by a straight line that is fitted to the measured shifts of 12 sites. It misses those by nearly a fifth of their range, so the shift isn't given as a value."]}, "run_times": {"this_property": ["r²SCAN+rVV10 single point with electric field gradients (8 atoms, 1,600 k-points): 2.4 min on 4 vCPUs (Intel Xeon).", "r²SCAN+rVV10 single point with electric field gradients on a coarser k-mesh as a check (8 atoms, 800 k-points): 57 s on 4 vCPUs (Intel Xeon).", "r²SCAN+rVV10 single point (8 atoms, 392 k-points): 43 s on 4 vCPUs (AMD EPYC).", "Together these used 16 vCPU-minutes."]}}